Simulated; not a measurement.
{"title": "A matched pair for the selective deposition of TiO₂: Ti(NMe₂)₄, with Hacac as the inhibitor, on Ru(0001) and on Si₃N₄", "precursor": "Ti(NMe₂)₄ [tetrakis(dimethylamido)titanium]", "inhibitor": "Hacac [acetylacetone (enol)]", "co-reactant": "H₂O [water]", "series": ["Selective deposition: each precursor, after Hacac [acetylacetone (enol)], on two surfaces. The first is bare Ru(0001), and the second is amorphous Si₃N₄ with 4.3 NH₂ and 4.3 NH per nm²", "Selective deposition: Ti(NMe₂)₄ [tetrakis(dimethylamido)titanium], after each inhibitor, on two surfaces. The first is bare Ru(0001), and the second is amorphous Si₃N₄ with 4.3 NH₂ and 4.3 NH per nm²"], "method": "Plane-wave PAW DFT, on periodic slabs. Learned potentials quenched any glass and proposed the poses and paths, and r²SCAN+rVV10 refined the lowest, so it gives the structures, bond lengths and charges. The other functionals' energies are single points on those structures, with hybrids only where the slab has a gap. A lower pose or path may exist, and only a few sorts of first reaction were searched. On a layer those were up to three sorts at what is left of the surface, and one attack on the inhibitor.", "known_errors": "Such calculations failed our test of whether they predict a measured selectivity. A kinetic rule, which we fixed beforehand, turned their energies into a call of growth on one surface, on the other, or with no selectivity. It was right for 22 of 50 published cases (44%), where always saying “no selectivity” is right for 25. Of the 25 selective cases it got 6 and had 3 backwards, and it called 9 of the other 25 selective. Where all the functionals agreed it was right for 19 of 38. On 24 further cases it got 11, as does that same guess. This tests the slabs, the energies and that rule together, and says nothing of any one energy's accuracy. The simpler comparisons of rates that are given here weren't tested themselves, and neither they nor the methods' agreement should be read as a forecast of whether or where a film grows. Each surface is one small, ideal patch, which is taken to stay as it is. A rate is that of the most reactive site that was found, however scarce, so a face with few such sites can seem as reactive as one with many. Steps, grain boundaries, dirt, later reactions, the precursor's decomposition in the gas and the growth of nuclei are left out, so a ratio of first steps' rates isn't a film's selectivity. This method's transition states missed our check against measurements: r²SCAN+rVV10 put 18 of 19, mostly of small molecules on silicon and metals, lower against the gas than experiments do, and was off by 0.38 eV on average (76% of their mean size, or 3.7 decades in a rate at 250 °C), and rev-vdW-DF2 by 0.30 eV (59%). A second check judged r²SCAN+rVV10's mean errors by pass marks that we fixed beforehand. Its measurements are mostly of small molecules, and its desorptions mostly of weakly bound ones, near 200 K. The 55 free-energy barriers to desorption from metals were 22% off, mostly too high, which passes, but is no better than guessing one value for all (rev-vdW-DF2 was 30% off, mostly too low, and misses). Without Au and Ag r²SCAN+rVV10's error is 32%, which would miss. The 31 on bare oxides and graphite were 18% off, which passes (rev-vdW-DF2 was 29% off, and misses). The 20 prefactors of desorption were 1.5 decades off, mostly too high, which only just passes, but is no better than guessing one value for all. The 16 free-energy barriers to a first reaction on metals were 26% off, mostly too low, which misses (rev-vdW-DF2 was 26% off, mostly too low, and misses). The 14 free-energy barriers to a layer's decomposition on metals were 51% off, mostly too high, which misses, and is no better than guessing one value for all (rev-vdW-DF2 was 50% off, and misses). The worst was four times too high, in a perfect layer that left its fragments no free site, and 3 more layers gave no value. The 10 chances that a precursor reacts at a collision were 4.2 decades off, too high in 8, which misses, and is no better than guessing one value for all (rev-vdW-DF2 was 4.0 decades off, too high in 8, and misses). About half of those references are our estimates from the dose that saturates a face, whereas the calculation is for its best site. The 12 chances that H₂ or CH₄ reacts at a collision with a metal were 1.6 decades off, too high in 12, which passes (rev-vdW-DF2 was 1.0 decades off, too high in 10, and passes). The 43 full layers' densities were 27% off, which misses. On metals the outcome was right for 42 of 43 molecules that react on heating, and 18 of 27 that leave whole, which misses. Another 5 of its slowest cases hadn't ended. No rate was checked for a precursor of Mo, Ru or Hf, on a native oxide, or for any precursor on a layer. The Si₃N₄ slab isn't in its lowest form. The values here count from the slab as it was prepared, unless they say otherwise.", "definitions": "Energies are electronic ones, in eV, with no zero-point term. A binding energy, a top and a reaction energy count from the surface and the molecule apart, and are negative where they lie lower. A reaction's top is its highest saddle, or what stands in for one, and its products may lie higher still. Its barrier is that top above the whole molecule's bound state, as it's given. No barrier was searched between that state and the gas or a path's start, so the desorption barrier is taken as the binding's size. A reaction's values are those of the site where its path was followed, and its product may lie lower at another. A table of the fastest reaction's rates takes each method's own fastest at each temperature. But on a layer each reaction's way in from the gas was followed too, and gives the top where it's the harder step. A layer's loss counts from the intact layer, with any co-reactant apart. It's that of one of the better-held molecules, so a weaker one may go sooner, and the last ones later. A method that has no value for it is given r²SCAN+rVV10's in the fates. Those and the uptakes are a freshly dosed layer's, before any co-reactant. A star marks what is bound to the surface, and ·H a molecule or ligand that has taken up a hydrogen.", "rates": {"about": "Rates are by transition-state theory, from each named method's energies on r²SCAN+rVV10's structures, with a value for each temperature. The spread is the range of the methods' logarithms. rev-vdW-DF2 and optB88-vdW are close kin, so their agreement shows little. Gases are ideal, with their translation, rigid rotation, symmetry number and spin. Calculated vibrations are r²SCAN+rVV10's harmonic ones, of the whole molecule and of the surface's light atoms that it engages. A small imaginary one counts as real, and any under 50 cm⁻¹ is raised to that. Estimated vibrations come from a rule of ours, which turns a gas's rigid motions into soft vibrations and is fitted to calculated ones, so their prefactors are only typical ones. On 919 calculated states, most of them outside that fit, it misses the free energy's thermal part by 12% on average (about 13-fold in a rate at 280 °C), and by far more with bulky ligands, so it's shifted to match a like calculated state where there is one. For a bulky precursor that is bonded or reacting on an insulator's layer, that shift instead comes from fits of ours to how tightly its structure is held, made on about 4,000 calculated states. With each face left out in turn, they miss those states' thermal part by 5% on average (about threefold in a rate at 250 °C). They're less sure in the most crowded states, and at a top that is no saddle. On a conductor's layer the same fits are used, and are less sure, since they were made on insulators. They're corrected there by half of their mean miss on the clean face, for that precursor or else for others. Every site is taken to cover 0.2 nm², to match the calculated one, to ignore its neighbours and to trap each molecule that strikes it while it's empty. Desorption follows from that by detailed balance. “At once” marks a constant over kT/h, about 10¹³ s⁻¹, where this theory fails and no spread is given. A reaction's rate is how fast an unreacted site is converted for good, if that were its only reaction. A product can fall back until its by-product leaves, or until a further step uses it up, which is assumed to take a second. Only the time that a site spends unreacted is counted, so a rate can exceed that step's. A layer's group that leaves as a molecule counts as lost only once it's in the gas. An H atom that splits off an arriving molecule on a metal is assumed not to return. The rate includes the wait for a molecule, so it can't exceed the collisions, and methods that all reach that limit may still differ on the barrier. Tunnelling, other conformers and a weakly bound molecule's free gliding are left out, so the spread isn't the whole error. These are single steps on an ideal face, and not rates of growth.", "celsius": [150, 250, 350], "pressures_Pa": {"precursor": 10, "inhibitor": 100, "co-reactant": 100}}, "surfaces": {"Ru(0001)": {"is": "bare Ru(0001)", "work_function_eV": {"r²SCAN+rVV10": 5.15}}, "Si₃N₄": {"is": "amorphous Si₃N₄ with 4.3 NH₂ and 4.3 NH per nm²", "note": "This is one patch of 1.2 nm² of one glass, whose sites differ from each other and from other patches'. Its top has tetrahedra that share an edge, which may be unusually reactive.", "slab's_band_edges_from_the_vacuum_eV": {"r²SCAN+rVV10": {"highest_filled": -4.53, "lowest_empty": -0.76}, "HSE06-D3(BJ)": {"highest_filled": -5.15, "lowest_empty": -0.75}}}}, "precursor_on_the_clean_surfaces": {"Ru(0001)": {"cell": "1.01 nm², 64 atoms before the gas, 3×3 k-points and 510 eV", "doubts": ["Some of these results are doubtful; see the notes after them."], "whole_molecule": {"held_by": "3 bonds between its Ti and the face's Ru and 3 bonds between its N and the face's Ru", "shortest_distances_Å": {"its Ti to the face's Ru": 2.76, "its N to the face's Ru": 2.16}, "its_most_stretched_bond": "Ti–N, by 8%", "bader_charge_of_the_bound_molecule_e": -0.11, "binding_energy_eV": {"r²SCAN+rVV10": -3.74, "rev-vdW-DF2": -3.02, "optB88-vdW": -2.98, "spread": "0.76 eV (20%)"}, "vibrations": "calculated", "desorption": {"log10_prefactor_per_second_at_250_C": 23.8, "log10_rate_constant_per_second": {"r²SCAN+rVV10": [-20.6, -12.1, -6.3], "rev-vdW-DF2": [-12.0, -5.1, -0.5], "optB88-vdW": [-11.5, -4.8, -0.2], "spread": [9.1, 7.3, 6.1]}}}, "fastest_reaction_by_r²SCAN+rVV10_at_250_C": {"equation": "Ti(NMe₂)₄ → C₈H₂₃N₄Ti* + H*, by C–H scission", "doubts": ["Some of these results are doubtful; see the notes after them."], "sort": "scission of one of its C–H bonds", "lengths_at_its_top_Å": {"C–H, parting": 1.52}, "bader_charge_of_the_gas's_atoms_at_its_end_e": -0.6, "barrier_eV": {"r²SCAN+rVV10": 0.39, "rev-vdW-DF2": 0.37, "optB88-vdW": 0.45, "spread": "0.08 eV (21%)"}, "top_eV": {"r²SCAN+rVV10": -3.35, "rev-vdW-DF2": -2.65, "optB88-vdW": -2.53, "spread": "0.82 eV (24%)"}, "reaction_energy_eV": {"r²SCAN+rVV10": -4.35, "rev-vdW-DF2": -3.58, "optB88-vdW": -3.42, "spread": "0.93 eV (21%)"}, "vibrations": "calculated", "log10_prefactor_per_second_at_250_C": 13.1, "notes_on_the_results": {"doubts": ["On its path the molecule comes near its periodic image, so the values include that contact."]}}, "log10_rate_of_the_fastest_reaction_per_site_per_second": {"r²SCAN+rVV10": [4.2, 4.2, 4.1], "rev-vdW-DF2": [4.2, 4.2, 4.1], "optB88-vdW": [4.2, 4.2, 4.1], "spread": [0.0, 0.0, 0.0]}, "other_reactions": [{"equation": "Ti(NMe₂)₄ → Ti(NMe₂)₃* + NMe₂*", "no_result": "DFT followed it, but its top, its product or its rate was unsound, so its values are left out. As calculated it wasn't clearly faster than those that are given, though it might be."}], "notes_on_the_results": {"doubts": ["The bound molecule comes within 3.0 Å of its periodic image, so its energy includes that contact."]}}, "Si₃N₄": {"cell": "1.16 nm², 105 atoms before the gas, 1×1 k-points and 510 eV", "whole_molecule": {"held_by": "1 hydrogen bond between its N and the face's H", "shortest_distances_Å": {"its N to the face's H": 2.11}, "bader_charge_of_the_bound_molecule_e": 0.01, "binding_energy_eV": {"r²SCAN+rVV10": -0.92, "rev-vdW-DF2": -0.82, "optB88-vdW": -1.13, "HSE06-D3(BJ)": -1.04, "ωB97M-V": -1.0, "spread": "0.31 eV (34%)"}, "vibrations": "calculated", "desorption": {"log10_prefactor_per_second_at_250_C": 18.4, "log10_rate_constant_per_second": {"r²SCAN+rVV10": [8.6, 10.5, 11.8], "rev-vdW-DF2": [9.8, 11.5, 12.6], "optB88-vdW": [6.1, 8.5, 10.1], "HSE06-D3(BJ)": [7.2, 9.3, 10.8], "ωB97M-V": [7.7, 9.7, 11.1], "spread": [3.7, 3.0, 2.5]}}}, "fastest_reaction_by_r²SCAN+rVV10_at_250_C": {"equation": "N–H* + Ti(NMe₂)₄ → N–Ti(NMe₂)₃* + HNMe₂", "sort": "exchange of its NMe₂ with the face's N–H", "lengths_at_its_top_Å": {"N–H, parting": 1.28, "H–N, forming": 1.3, "Ti–N, forming": 2.3}, "barrier_eV": {"r²SCAN+rVV10": 0.51, "rev-vdW-DF2": 0.55, "optB88-vdW": 0.54, "HSE06-D3(BJ)": 0.56, "ωB97M-V": 0.66, "spread": "0.15 eV (29%)"}, "top_eV": {"r²SCAN+rVV10": -0.4, "rev-vdW-DF2": -0.27, "optB88-vdW": -0.59, "HSE06-D3(BJ)": -0.48, "ωB97M-V": -0.34, "spread": "0.32 eV (80%)"}, "reaction_energy_with_the_by_product_in_the_gas_eV": {"r²SCAN+rVV10": -0.63, "rev-vdW-DF2": -0.52, "optB88-vdW": -0.76, "HSE06-D3(BJ)": -0.83, "ωB97M-V": -0.77, "spread": "0.31 eV (49%)"}, "the_same_with_the_product_settled_to_a_lower_form_which_the_rates_do_not_use_eV": {"r²SCAN+rVV10": -0.74, "rev-vdW-DF2": -0.64, "optB88-vdW": -0.87, "HSE06-D3(BJ)": -0.95, "ωB97M-V": -0.87, "spread": "0.31 eV (42%)"}, "desorption_barrier_of_the_by_product_eV": {"r²SCAN+rVV10": 0.23, "rev-vdW-DF2": 0.15, "optB88-vdW": 0.28, "HSE06-D3(BJ)": 0.11, "ωB97M-V": 0.18, "spread": "0.17 eV (74%)"}, "vibrations": "calculated", "log10_prefactor_per_second_at_250_C": 10.4}, "log10_rate_of_the_fastest_reaction_per_site_per_second": {"r²SCAN+rVV10": [0.9, 0.0, -0.7], "rev-vdW-DF2": [-0.7, -1.3, -1.7], "optB88-vdW": [3.1, 1.8, 0.9], "HSE06-D3(BJ)": [1.8, 0.7, -0.1], "ωB97M-V": [0.2, -0.7, -1.2], "spread": [3.8, 3.1, 2.6]}}}, "inhibitor_on_the_clean_surfaces": {"Ru(0001)": {"cell": "1.01 nm², 64 atoms before the gas, 3×3 k-points and 540 eV", "whole_molecule": {"held_by": "4 bonds between its C and the face's Ru, 2 bonds between its O and the face's Ru and 1 bond between its H and the face's Ru", "shortest_distances_Å": {"its C to the face's Ru": 2.18, "its O to the face's Ru": 2.11, "its H to the face's Ru": 1.83}, "its_most_stretched_bond": "C–H, by 9%", "bader_charge_of_the_bound_molecule_e": -0.6, "binding_energy_eV": {"r²SCAN+rVV10": -2.17, "rev-vdW-DF2": -1.67, "optB88-vdW": -1.52, "spread": "0.65 eV (30%)"}, "vibrations": "calculated", "desorption": {"log10_prefactor_per_second_at_250_C": 20.0, "log10_rate_constant_per_second": {"r²SCAN+rVV10": [-6.1, -1.1, 2.3], "rev-vdW-DF2": [-0.2, 3.7, 6.3], "optB88-vdW": [1.5, 5.1, 7.5], "spread": [7.6, 6.2, 5.2]}}}, "fastest_reaction_by_r²SCAN+rVV10_at_250_C": {"equation": "Hacac → C₅H₇O₂* + H*, by C–H scission", "doubts": ["Some of these results are doubtful; see the notes after them."], "sort": "scission of one of its C–H bonds", "lengths_at_its_top_Å": {"C–H, parting": 1.39}, "bader_charge_of_the_gas's_atoms_at_its_end_e": -1.01, "barrier_eV": {"r²SCAN+rVV10": 0.03, "rev-vdW-DF2": 0.03, "optB88-vdW": 0.06, "spread": "0.03 eV"}, "vibrations": "calculated", "notes_on_the_results": {"doubts": ["Its reaction energy is that of a lower form of the product, to which no way was calculated."]}}, "log10_rate_of_the_fastest_reaction_per_site_per_second": {"r²SCAN+rVV10": [5.4, 5.4, 5.3], "rev-vdW-DF2": [5.4, 5.4, 5.3], "optB88-vdW": [5.4, 5.4, 5.3], "spread": [0.0, 0.0, 0.0]}, "other_reactions": [{"equation": "Hacac → acac* + H*, by O–H scission", "doubts": ["Some of these results are doubtful; see the notes after them."], "notes_on_the_results": {"doubts": ["Its reaction energy is that of a lower form of the product, to which no way was calculated."]}}]}, "Si₃N₄": {"cell": "1.16 nm², 105 atoms before the gas, 1×1 k-points and 540 eV", "whole_molecule": {"held_by": "2 hydrogen bonds between its O and the face's H", "shortest_distances_Å": {"its O to the face's H": 2.11}, "bader_charge_of_the_bound_molecule_e": 0.0, "binding_energy_eV": {"r²SCAN+rVV10": -0.72, "rev-vdW-DF2": -0.67, "optB88-vdW": -0.85, "HSE06-D3(BJ)": -0.76, "ωB97M-V": -0.76, "spread": "0.18 eV (25%)"}, "vibrations": "calculated", "desorption": {"log10_prefactor_per_second_at_250_C": 17.4, "log10_rate_constant_per_second": {"r²SCAN+rVV10": [10.2, 11.6, 12.5], "rev-vdW-DF2": [10.8, 12.0, 12.9], "optB88-vdW": [8.6, 10.3, 11.4], "HSE06-D3(BJ)": [9.7, 11.2, 12.2], "ωB97M-V": [9.6, 11.1, 12.1], "spread": [2.2, 1.7, 1.5]}}}, "fastest_reaction_by_r²SCAN+rVV10_at_250_C": {"equation": "NH₂* + Hacac → acac* + NH₃ (one of its paths)", "doubts": ["Its top is the highest structure on the lowest way through all that DFT's search calculated, and may be no true saddle.", "Some of these results are doubtful; see the notes after them."], "sort": "condensation of its O–H with the face's N–H group", "lengths_at_its_top_Å": {"O–H, parting": 1.83, "H–N, forming": 1.02, "Si–O, forming": 1.73}, "barrier_eV": {"r²SCAN+rVV10": 1.0, "rev-vdW-DF2": 1.08, "optB88-vdW": 1.03, "HSE06-D3(BJ)": 1.06, "ωB97M-V": 0.92, "spread": "0.16 eV (16%)"}, "reaction_energy_with_the_by_product_in_the_gas_eV": {"r²SCAN+rVV10": -0.43, "rev-vdW-DF2": -0.37, "optB88-vdW": -0.56, "HSE06-D3(BJ)": -0.5, "ωB97M-V": -0.58, "spread": "0.21 eV (49%)"}, "vibrations": "calculated", "log10_prefactor_per_second_at_250_C": 11.9, "notes_on_the_results": {"doubts": ["An approximate top stands in for its transition state, so its rate is rough."]}}, "log10_rate_of_the_fastest_reaction_per_site_per_second": {"r²SCAN+rVV10": [-5.2, -4.3, -3.7], "rev-vdW-DF2": [-6.7, -5.5, -4.7], "optB88-vdW": [-4.1, -3.4, -2.9], "HSE06-D3(BJ)": [-5.5, -4.5, -3.8], "ωB97M-V": [-3.7, -3.1, -2.6], "spread": [3.0, 2.4, 2.1]}, "other_reactions": [{"equation": "Hacac → acac* + H*, by O–H scission, opening one of the face's Si–N bonds", "notes_on_the_results": {"doubts": ["At 250 °C its product mostly falls back."]}}, {"equation": "NH₂* + Hacac → acac* + NH₃ (one of its paths)", "r²SCAN+rVV10": {"reaction_energy_with_the_by_product_in_the_gas_eV": -0.04, "the_same_with_the_product_settled_to_a_lower_form_which_the_rates_do_not_use_eV": -0.2}}]}}, "inhibitor_layers": {"Ru(0001)": {"form": "a layer of C₅H₇O₂ from Hacac, held by C–Ru and O–Ru bonds (Hacac → C₅H₇O₂* + ½ H₂)", "molecules_in_the_cell": 4, "molecules_per_nm2": 2.5, "height_Å": 4.5, "bonds_to_the_face": {"C–Ru": {"for_each_molecule": 3.0, "mean_Å": 2.25}, "O–Ru": {"for_each_molecule": 1.8, "mean_Å": 2.17}}, "share_of_the_face_hidden_from_above": 0.89, "widest_opening_from_above_Å": 1.5, "widest_opening_with_one_missing_Å": 3.9, "energy_of_adding_the_first_eV": {"r²SCAN+rVV10": -2.35, "rev-vdW-DF2": -1.91, "optB88-vdW": -1.8, "spread": "0.55 eV (23%)"}, "loss_by_H₂O": {"equation": "C₅H₇O₂* + H₂O → Hacac + OH*", "doubts": ["Some of these results are doubtful; see the notes after them."], "top_eV": {"r²SCAN+rVV10": 0.2, "rev-vdW-DF2": 0.28, "optB88-vdW": 0.21, "spread": "0.08 eV (40%)"}, "note": "In r²SCAN+rVV10 its top is crossed far faster than this, and the rate is set by the escape of what leaves.", "reaction_energy_with_the_by_product_adsorbed_eV": {"r²SCAN+rVV10": -0.28, "rev-vdW-DF2": -0.18, "optB88-vdW": -0.32, "spread": "0.14 eV (50%)"}, "reaction_energy_with_the_by_product_in_the_gas_eV": {"r²SCAN+rVV10": 1.2, "rev-vdW-DF2": 0.88, "optB88-vdW": 0.81, "spread": "0.39 eV (32%)"}, "vibrations": "calculated", "log10_rate_per_molecule_per_second": {"r²SCAN+rVV10": [-5.2, -2.4, -0.5], "rev-vdW-DF2": [-1.6, -0.6, -0.2], "optB88-vdW": [-0.7, 0.1, 0.3], "spread": [4.5, 2.5, 0.8]}, "notes_on_the_results": {"doubts": ["A stretch of its way has no located saddle, and a higher one may lie there.", "The layer is crowded, in that its weakest molecule gains 1.2 eV less than a lone one in r²SCAN+rVV10. Any one molecule's loss can relieve that, so a fast loss may only thin the layer."]}}}, "Si₃N₄": {"form": "a layer of C₅H₇O₂ from Hacac, held by O–Si bonds, in place of some of the face's NH₂ (Hacac + NH₂* → C₅H₇O₂* + NH₃)", "molecules_in_the_cell": 4, "molecules_per_nm2": 3.4, "height_Å": 4.0, "bonds_to_the_face": {"O–Si": {"for_each_molecule": 1.0, "mean_Å": 1.68}}, "hydrogen_bonds": {"the face's N–H to its O": {"for_each_molecule": 1.0, "mean_Å": 2.02}}, "share_of_the_face_hidden_from_above": 0.93, "widest_opening_from_above_Å": 1.2, "widest_opening_with_one_missing_Å": 3.9, "face's_protons_left_in_the_cell": {"N–H": 7}, "energy_of_adding_the_first_eV": {"r²SCAN+rVV10": -0.43, "rev-vdW-DF2": -0.37, "optB88-vdW": -0.56, "HSE06-D3(BJ)": -0.5, "ωB97M-V": -0.58, "spread": "0.21 eV (49%)"}, "notes_on_the_results": {"doubts": ["By r²SCAN+rVV10 this form wouldn't be taken up in 100 s at 100 Pa and then stay for a second, between 100 and 300 °C, so the layer may not form."]}}}, "precursor_on_a_full_layer": {"Ru(0001)": {"cell": "1.57 nm², with 156 atoms in the slab and its layer, 2×2 k-points and a cutoff of 540 eV", "whole_molecule": {"held_by": "no bond or hydrogen bond, going by distances", "shortest_distances_Å": {"its H to an inhibitor's O": 2.41}, "height_of_its_Ti_above_the_undisturbed_layer's_highest_heavy_atom_Å": 0.4, "bader_charge_of_the_bound_molecule_e": 0.01, "binding_energy_eV": {"r²SCAN+rVV10": -0.92, "rev-vdW-DF2": -0.78, "optB88-vdW": -1.12, "spread": "0.34 eV (37%)"}, "vibrations": "estimated", "desorption": {"log10_prefactor_per_second_at_250_C": 18.8, "log10_rate_constant_per_second": {"r²SCAN+rVV10": [9.2, 11.1, 12.3], "rev-vdW-DF2": [10.8, 12.4, "at once"], "optB88-vdW": [6.9, 9.2, 10.7], "spread": [3.9, 3.2, null]}}}, "fastest_reaction_by_r²SCAN+rVV10_at_250_C": {"equation": "[C₅H₆O₂]H* + Ti(NMe₂)₄ → [C₅H₆O₂]Ti(NMe₂)₃* + HNMe₂, where the inhibitor's group is in square brackets", "sort": "an attack at the inhibitor's own O–H", "lengths_at_its_top_Å": {"O–H, parting": 1.2, "H–N, forming": 1.34, "Ti–O, forming": 3.75}, "barrier_eV": {"r²SCAN+rVV10": 0.58, "rev-vdW-DF2": 0.65, "optB88-vdW": 0.7, "spread": "0.12 eV (21%)"}, "top_eV": {"r²SCAN+rVV10": -0.34, "rev-vdW-DF2": -0.13, "optB88-vdW": -0.42, "spread": "0.29 eV (85%)"}, "reaction_energy_with_the_by_product_in_the_gas_eV": {"r²SCAN+rVV10": -0.48, "rev-vdW-DF2": -0.36, "optB88-vdW": -0.74, "spread": "0.38 eV (79%)"}, "desorption_barrier_of_the_by_product_eV": {"r²SCAN+rVV10": 0.35, "rev-vdW-DF2": 0.31, "optB88-vdW": 0.39, "spread": "0.08 eV (23%)"}, "vibrations": "estimated", "log10_prefactor_per_second_at_250_C": 10.6}, "log10_rate_of_the_fastest_reaction_per_site_per_second": {"r²SCAN+rVV10": [0.8, -0.2, -0.8], "rev-vdW-DF2": [-1.7, -2.2, -2.5], "optB88-vdW": [1.7, 0.6, -0.2], "spread": [3.4, 2.8, 2.3]}, "other_reactions": [{"equation": "Ti(NMe₂)₄ → C₈H₂₃N₄Ti* + H*, by C–H scission", "doubts": ["Some of these results are doubtful; see the notes after them."], "r²SCAN+rVV10": {"top_eV": 0.56, "reaction_energy_eV": 0.13}, "notes_on_the_results": {"doubts": ["Its product has a TiC₈H₂₃N₄ with no bond to the face or the layer. Whether that would stay wasn't calculated.", "The search moved inhibitors by up to 3.5 Å across the face, and the energies include that. No barrier to those moves was calculated, so the layer may block more than this shows."]}}]}, "Si₃N₄": "It isn't given here, since this layer isn't shown to stay at any of these temperatures, by any of the methods."}, "precursor_on_a_layer_with_one_molecule_missing": {"Ru(0001)": {"cell": "1.57 nm², with 142 atoms in the slab and its layer, 2×2 k-points and a cutoff of 540 eV", "whole_molecule": {"held_by": "no bond or hydrogen bond, going by distances", "shortest_distances_Å": {"its H to the face's Ru": 2.37}, "height_of_its_Ti_above_the_undisturbed_layer's_highest_heavy_atom_Å": 2.6, "bader_charge_of_the_bound_molecule_e": 0.02, "binding_energy_eV": {"r²SCAN+rVV10": -1.0, "rev-vdW-DF2": -0.77, "optB88-vdW": -1.07, "spread": "0.30 eV (30%)"}, "vibrations": "estimated", "desorption": {"log10_prefactor_per_second_at_250_C": 18.8, "log10_rate_constant_per_second": {"r²SCAN+rVV10": [8.3, 10.3, 11.7], "rev-vdW-DF2": [11.0, 12.5, "at once"], "optB88-vdW": [7.4, 9.6, 11.1], "spread": [3.6, 2.9, null]}}}, "fastest_reaction_by_r²SCAN+rVV10_at_250_C": {"equation": "[C₅H₆O₂]H* + Ti(NMe₂)₄ → [C₅H₆O₂]Ti(NMe₂)₃* + HNMe₂, where the inhibitor's group is in square brackets", "sort": "an attack at the inhibitor's own O–H", "lengths_at_its_top_Å": {"O–H, parting": 2.13, "H–N, forming": 1.04, "Ti–O, forming": 2.94}, "barrier_eV": "Its top lies below the bound state that is given.", "top_eV": {"r²SCAN+rVV10": -1.06, "rev-vdW-DF2": -0.8, "optB88-vdW": -1.15, "spread": "0.35 eV (33%)"}, "reaction_energy_with_the_by_product_in_the_gas_eV": {"r²SCAN+rVV10": -1.32, "rev-vdW-DF2": -1.01, "optB88-vdW": -1.24, "spread": "0.31 eV (23%)"}, "vibrations": "estimated", "log10_prefactor_per_second_at_250_C": 10.1}, "log10_rate_of_the_fastest_reaction_per_site_per_second": {"r²SCAN+rVV10": [4.2, 4.1, 3.1], "rev-vdW-DF2": [3.7, 2.2, 1.1], "optB88-vdW": [4.2, 4.2, 3.7], "spread": [0.5, 2.0, 2.6]}, "other_reactions": [{"equation": "Ti(NMe₂)₄ → C₈H₂₃N₄Ti* + H*, by C–H scission", "r²SCAN+rVV10": {"top_eV": -0.47, "reaction_energy_eV": -1.07}}]}, "Si₃N₄": "It isn't given here, since this layer isn't shown to stay at any of these temperatures, by any of the methods."}, "comparison": {"about": "These are calculated steps on ideal slabs, and no forecast of whether or where a film grows, even where the methods agree. A rule that we built on such steps called 22 of 50 published cases of selective deposition rightly (44%), where always saying “no selectivity” gets 25. What follows comes from the same states as the rates above. The precursor's uptake is how often an empty site gains it for at least a second. Where the bound molecule stays that long, every collision is assumed to count, less any that a calculated saddle before that state turns back. Otherwise it's the collisions times the chance of its likeliest reaction that leaves its central atom there. It has a range where a product can fall back or carry that atom off, or where the whole molecule, if it ignored its neighbours, would fill most sites but leaves within a second, as the further step that uses that state up takes a second or no time. Where r²SCAN+rVV10 has a by-product leave within that second, its calculated exit is the further step, and gives no range. By our own criterion the inhibitor stays where a lone molecule takes the layer's form within 100 s at 100 Pa, and then can't return to the gas within a second. A form that loses an H to a metal, or an acidic one to a bare metallic nitride's N or a metal's adsorbed O (whose hop to the metal is assumed), stays instead unless it's over 0.2 eV uphill in free energy, with that H adsorbed or gone as H₂ at 0.1 Pa, and always where we lack the H's energy. The layer is then taken to be complete, unless heat removes one of its molecules, or takes one over the top of a scission on a metal (other than a β hydrogen's), within a second, which may only thin it, and the precursor then has no rate. Nor has it where a form that wouldn't last crosses such a top, or loses one of two fragments other than H, sooner than it returns to the gas. Otherwise, where no form stays the surface is taken to be clean, though a few molecules may still break there, and where only another form does, whose layer wasn't calculated, the precursor has no rate. A layer is full by our own cut-off on what a further molecule gains, and a missing molecule's site is as it was before the inhibitor came. Further bonds, cross-links and reactions of a molecule's leftover ligands are left out, and only a few sorts of loss were searched. A form that has given off a by-product is assumed not to return, though on a hydroxylated oxide it might, by taking a neighbouring OH's proton.", "the_inhibitor's_fate": {"Ru(0001)": {"note": "These leave out its decomposition, which has no calculated rate.", "r²SCAN+rVV10": ["stays unless it decomposes", "stays unless it decomposes", "stays unless it decomposes"], "rev-vdW-DF2": ["stays unless it decomposes", "stays unless it decomposes", "stays but may not fill its layer"], "optB88-vdW": ["stays unless it decomposes", "stays unless it decomposes", "stays but may not fill its layer"]}, "Si₃N₄": {"r²SCAN+rVV10": ["reacts too slowly to stay", "reacts too slowly to stay", "reacts too slowly to stay"], "rev-vdW-DF2": ["reacts too slowly to stay", "reacts too slowly to stay", "reacts too slowly to stay"], "optB88-vdW": ["reacts too slowly to stay", "reacts too slowly to stay", "reacts too slowly to stay"], "HSE06-D3(BJ)": ["reacts too slowly to stay", "reacts too slowly to stay", "reacts too slowly to stay"], "ωB97M-V": ["reacts too slowly to stay", "reacts too slowly to stay", "reacts too slowly to stay"]}}, "log10_of_the_precursor's_uptake_on_Ru(0001)_over_that_on_Si₃N₄": {"without the inhibitor": {"r²SCAN+rVV10": [3.3, 4.2, 4.8], "rev-vdW-DF2": [4.9, 5.5, 5.9], "optB88-vdW": [1.1, 2.4, 3.3], "spread": [3.8, 3.1, 2.6]}}, "at_250_C": {"the inhibitor": "By r²SCAN+rVV10, on Ru(0001) the inhibitor stays unless it decomposes, and on Si₃N₄ it reacts too slowly to stay. On Ru(0001) H₂O removes a better-held molecule of the layer in very roughly 10^2 s (C₅H₇O₂* + H₂O → Hacac + OH*, +1.2 eV), which may only thin it, as it's crowded. What that leaves can differ from the calculated gap. On Ru(0001) no rate is given for the layer's loss by heat. On Si₃N₄ the inhibitor would react in about 10^4.3 s, so a longer dose or a slightly lower barrier would leave some of it. On Si₃N₄ the inhibitor's own barrier is rough, as its top is no saddle.", "without the inhibitor": "By r²SCAN+rVV10, on Ru(0001) the precursor binds by 3.7 eV and stays, and is assumed to be taken up at every collision, which is an upper limit, as any barrier on its way in is left out. On Si₃N₄ the precursor is taken up by reacting (N–H* + Ti(NMe₂)₄ → N–Ti(NMe₂)₃* + HNMe₂), at about 10^0 s⁻¹. Its calculated uptake is at least tenfold faster on Ru(0001) by all 3 methods. It's over 1 s⁻¹ on both by optB88-vdW."}}, "run_times": {"about": "Measured hours of all the calculations that this pair draws on, most of which other records share. A card is a GPU.", "programs": ["dft", "dft", "PET-MAD-S 1.6.0", "dft-python", "simple-dftd3 1.7"], "r²SCAN+rVV10": {"core_hours": 1767.18}, "rev-vdW-DF2": {"core_hours": 218.0}, "optB88-vdW": {"core_hours": 241.22}, "HSE06-D3(BJ)": {"core_hours": 10.04, "card_hours": 0.1}, "ωB97M-V": {"core_hours": 19.89, "card_hours": 0.18}, "searches, and other runs": {"core_hours": 605.69, "card_hours": 0.28}}}